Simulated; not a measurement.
{"formula": "Sr2Ni4GeP3", "space_group": "P-4m2", "property": "optical response and colour of a metal", "method": {"name": "r²SCAN", "program": "dft", "known_error": "In our tests on 21 metals, its reflectance near 633 nm missed the measured one by 4 percentage points in the median, but by 19 to 28 in copper, TiN and AuAl₂, and in an earlier test by 38 in VN."}, "notes": ["The spectrum is that of independent particles, without local fields or spin–orbit coupling. The free electrons' damping isn't calculated, but taken as 0.1 eV. The transitions between bands are smeared by 0.1 eV, and their lifetimes, which would smooth peaks and dips, are left out.", "A reflectance is a flat surface's at normal incidence, and the colour is that of its mirror reflection in daylight. They and ε are means over polarisations. The film is free-standing and has that mean ε, and the sunlight is AM1.5G. The sphere is far smaller than the wavelength, and a value for a range is a mean over photon energy. The dip is the lowest clear local minimum from 390 to 750 nm, and its place is only rough.", "The lowest plasmon is taken as the first energy at which ε₁ rises through zero with an ε₂ under 2, or under 5 if that zero is sharp. The strongest peak of energy loss can lie far higher. Over 8 eV ε₁ often grazes zero, so the plasmon can be many eV wide, and another zero could have counted. Its energy hasn't been tested against measurement."], "values": {"unscreened_plasma_energy_of_free_electrons_eV": 4.41, "least_unscreened_plasma_energy_over_polarisations_eV": 3.23, "polarisation_of_plasmon_and_onset": "across c", "lowest_plasmon_eV": 16.44, "interband_onset_eV": null, "reflectance_percent": {"450 nm": 31, "550 nm": 44, "633 nm": 54, "650 nm": 55}, "permittivity_at_633_nm": {"ε1": -4.4, "ε2": 11}, "dip_in_reflectance": {"wavelength_nm": 410, "reflectance_percent": 25}, "interband_ε2": {"0.5 eV": 55, "0.75 eV": 34, "1 eV": 23, "1.25 eV": 18, "1.5 eV": 11, "2 eV": 9.7, "3 eV": 5.0, "5 eV": 8.8}, "plasmonic_quality_−ε1/ε2_at_633_nm": 0.41, "colour_CIELAB": {"L*": 73, "a*": 2, "b*": 17, "C*": 17}, "sunlight_absorbed_by_an_opaque_piece_percent": 43, "daylight_through_a_10_nm_film_percent": 46, "width_of_hyperbolic_range_eV": 0.0, "absorption_of_a_small_sphere_in_water_um2_per_um3": {"400 to 700 nm": 28, "700 to 1350 nm": 8.0}, "mean_interband_ε2_from_800_to_2500_nm": 26}, "structure": {"cell": {"a": 4.061, "c": 9.545}, "sites": [["Sr", "2g", 0, 0.5, 0.2467], ["Ni", "1a", 0, 0, 0], ["Ni", "1b", 0.5, 0.5, 0], ["Ni", "2g", 0, 0.5, 0.6243], ["Ge", "1c", 0.5, 0.5, 0.5], ["P", "1d", 0, 0, 0.5], ["P", "2g", 0, 0.5, 0.8773]], "relaxed_in": "r²SCAN", "starting_structure": "a calculated one from the Alexandria database"}, "ground_state": {"method": "r²SCAN", "program": "dft", "energy_above_hull_meV_per_atom": 82, "magnetic_order": "none"}, "notes_on_the_results": {"notes": ["The free electrons' plasma energy is 4.41 eV (4.9 across c and 3.2 along c). The plasmon is given for light polarised across c, where the crystal conducts best. That polarisation's ε₁ first rises through zero at 2.74 eV, but with an ε₂ of 6.8 that is too damped to count as a plasmon. The lowest zero that is sharp, or has little loss, is the plasmon at 16.44 eV.", "Up to 8 eV, the mean ε₂ of the transitions between bands has local peaks of 9.3 at 4.8 eV and 7.8 at 7.5 eV. For light polarised across c, the ε₂ of the transitions between bands is already over 1 at 0.3 eV, the lowest energy that is looked at, so no onset is given. A clear window, in which it stays under 1 just above the plasmon, is looked for only where the plasmon lies under 5 eV.", "At 633 nm, depending on the polarisation, it reflects 55% across c and 52% along c, a contrast of 3 points.", "Between 0.5 and 5 eV, a small sphere of it in water absorbs with its most prominent peak at 2.71 eV, where its cross-section for each volume is 33 μm² per μm³ and ε is −0.15 + 7.0i for the polarisation that absorbs most. By 5 eV that cross-section has risen further, to 48. The sphere's plasmon needs ε₁ near −3.5 and a small ε₂.", "From 2.33 eV to 2.74 eV, ε₁ is negative for one polarisation and positive for another, and that is the widest of several such stretches. But to count as hyperbolic it has to be larger in size than ε₂ in both, and no such range is 0.05 eV wide. Within that stretch it comes nearest at 2.55 eV, where ε is −0.74 + 7.4i across c and 0.51 + 5.0i along c."]}, "run_times": {"this_property": ["r²SCAN single point with independent-particle optics (10 atoms, 384 k-points, 192-point k-mesh for the optics, 141 bands, k·p interpolation between the k-points): 80 s on 4 vCPUs (Intel Xeon)."]}}